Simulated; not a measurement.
{"material": "amorphous SiO₂/largely crystalline HfO₂ with an oxide layer of 75% Eu and 25% U", "family": "dipole layers between amorphous silica and largely crystalline hafnia", "design": {"dopant": "Eu", "codopant": "U", "share": 25}, "added_cations_1e14_per_cm2": {"Eu": 5.44, "U": 1.81}, "method": "Learned potentials made this structure. NEP89 quenched the two films, and PET-MAD relaxed them, and then, with every mass set to 25 u, melted the middle of the stack at 5000 K, held it at 3200 K for 4.5 ps, cooled it to 1400 K in 9 ps and then to 100 K, and relaxed it. r²SCAN in VASP at 420 eV (PAW, Γ point, dipole correction) then relaxed it for up to 12 steps, towards 0.12 eV/Å. Atoms tagged 0 stayed where the potentials put them, and those tagged 2 moved as one body. A threshold shift is the vacuum step of a blank, which is the same stack with a layer of HfO₂, less this stack's. The learned potential is poor for open 4f shells, so it melted Y in place of Eu, and only the DFT relaxation tells the two apart. There Eu is trivalent, with its 4f electrons held in the core, so their levels are left out of the gap. Our DFT code has no PAW file of Eu, Gd or Yb with 4f in the core, so VASP calculated these cells. The undoped ones are our DFT code's.", "check_against_measurements": "This method missed its check: for six elements, differences between mean shifts were 0.32 V off, where 0.25 was allowed and predicting no change gives 0.44. That supports a large change's direction, and not its size. The other quantities are unchecked. No measured shift was compared for Eu. No measured shift was compared for U.", "limits": "There is no silicon channel, gate metal or fixed charge, and the layer was put at the interface by hand. The potentials have no explicit long-range electrostatics. PET-MAD's energies favour large dipoles more than r²SCAN's do, so it probably exaggerates differences between layers. The slab's free faces can set its gap. The melt's height is fixed by an assumed volume for each oxide, which the added thickness mostly repeats.", "note": "This is one small glass. Its step scatters from glass to glass by 0.6 to 1.2 V, depending on the layer, so only the mean of many is a prediction. A state's shares are of its weight inside VASP's PAW spheres, and another division would give other shares.", "zero_of_the_shifts": "The blank only adds HfO₂ to HfO₂, which should shift nothing, yet its vacuum step lies 0.26 ± 0.05 V from that of the stack with no layer, for an unknown cause. So the zero of these shifts is unsure by about that much, and those from the blank were mostly more negative than the measured ones.", "threshold_shift_of_all_cells_V": {"mean": -0.337, "standard_error": 0.071, "cells": 123, "mean_from_the_stack_with_no_layer": -0.099}, "r2SCAN": {"vacuum_step_hafnia_less_silica_eV": -1.237, "slab_gap_eV": 1.938, "highest_filled_state_shares": {"Si": 0.0, "O": 0.91, "Hf": 0.09, "Eu": 0.0, "U": 0.0}, "lowest_empty_state_shares": {"Si": 0.0, "O": 0.02, "Hf": 0.0, "Eu": 0.0, "U": 0.98}, "threshold_shift_V": -0.159, "largest_force_left_eV_per_angstrom": 0.351, "dopants": {"Eu": {"effective_coordination_number": 5.9, "oxygen_bond_angstrom": 2.353, "share_of_its_oxygens_on_Si": 0.42, "share_of_its_oxygens_on_Hf": 0.42}, "U": {"effective_coordination_number": 4.61, "oxygen_bond_angstrom": 2.032, "share_of_its_oxygens_on_Si": 0.2, "share_of_its_oxygens_on_Hf": 0.3}}, "Si_O_Si_bridges": 42, "oxygens_on_one_Si": 12, "O_O_bonds": 0}, "structure_from_the_learned_potentials": {"cell_angstrom": [10.5, 10.5, 30.0], "elements": "Si O O Si O O O O O O O O O O Si O O O O Si O Si O Si O O O Si O O Si O Si Si O O O O O Si O O Si Si Si Si Si O O O O O O Si Si O O O Si Si Si Si O O O O O O Si Si O O O O Hf O O Hf Hf O O Hf O O O O O Hf Hf O O Hf Hf O O Hf O O O O O Hf O O O Hf Hf Hf O O Hf O O O Hf O O O O O O O O Hf O Hf Hf Hf Hf O O O O O O O O Hf Hf Hf Hf O O O O O Eu O U O O Eu O Eu O U O O O Eu O O Eu Eu O O O", "tags": "10011111001101001000000010101101100110010001010000011001001111001111100122122122222111111222112121112121222112121222112211221121211122121222111111111111111111111111111", "positions_angstrom": [[5.638, 5.227, 10.078], [6.033, 1.217, 6.524], [3.886, 8.082, 8.84], [3.356, 4.787, 12.106], [8.136, 1.26, 14.425], [9.978, 9.523, 13.168], [8.212, 2.68, 12.106], [6.557, 3.936, 10.428], [4.447, 2.524, 8.251], [1.002, 2.716, 5.488], [2.796, 1.776, 10.316], [8.452, 5.309, 11.575], [8.086, 0.843, 8.21], [1.654, 7.602, 10.016], [3.244, 1.565, 8.78], [6.092, 9.52, 8.056], [1.916, 5.47, 11.755], [9.304, 9.105, 8.259], [6.905, 5.936, 6.253], [1.547, 9.244, 6.091], [5.449, 5.414, 8.503], [9.769, 4.477, 8.72], [0.288, 3.91, 7.62], [2.596, 6.413, 6.214], [6.237, 10.064, 12.939], [10.462, 9.365, 5.812], [7.411, 0.013, 10.473], [6.982, 0.121, 7.226], [4.044, 5.192, 13.482], [4.194, 4.986, 10.741], [2.14, 1.703, 6.102], [0.009, 7.288, 11.75], [7.438, 6.549, 11.924], [4.805, 9.402, 9.027], [7.857, 9.764, 6.158], [9.009, 3.438, 9.691], [2.989, 0.604, 12.876], [8.753, 5.523, 8.03], [1.642, 5.239, 5.616], [3.558, 1.654, 11.76], [5.622, 3.816, 6.352], [9.032, 7.354, 6.195], [8.516, 5.862, 6.466], [9.214, 9.949, 17.645], [4.952, 2.414, 6.7], [8.878, 2.49, 13.608], [9.152, 8.893, 6.624], [4.192, 6.049, 6.195], [2.104, 0.169, 5.55], [2.278, 7.878, 5.509], [9.487, 4.816, 5.605], [5.137, 1.375, 11.432], [9.727, 9.714, 10.546], [5.515, 5.344, 6.867], [2.284, 7.912, 8.592], [5.147, 9.422, 10.596], [2.138, 6.531, 7.769], [2.01, 1.713, 7.738], [8.627, 10.187, 9.384], [9.686, 8.67, 11.814], [0.94, 6.36, 10.798], [8.074, 3.819, 10.987], [3.814, 0.082, 8.618], [1.738, 9.137, 7.695], [0.184, 5.388, 9.76], [8.598, 3.886, 14.4], [6.361, 6.557, 10.697], [3.27, 3.128, 12.45], [6.057, 0.002, 11.406], [0.465, 4.179, 6.03], [3.65, 2.209, 5.753], [8.155, 8.043, 12.058], [7.312, 10.126, 24.446], [2.064, 3.115, 24.464], [7.465, 8.323, 20.262], [2.064, 10.119, 24.451], [4.508, 6.612, 24.512], [2.118, 8.25, 20.323], [5.936, 3.115, 22.972], [9.752, 3.118, 24.51], [7.312, 3.122, 24.44], [0.691, 10.12, 22.98], [9.753, 6.622, 24.503], [1.07, 1.98, 18.569], [6.112, 8.437, 15.004], [6.267, 9.912, 20.699], [5.371, 4.673, 15.648], [4.861, 6.815, 19.028], [7.265, 4.853, 20.39], [2.064, 6.622, 24.462], [4.508, 3.11, 24.507], [0.694, 3.121, 22.989], [1.992, 4.802, 20.444], [8.566, 6.532, 20.061], [10.077, 4.869, 22.694], [5.158, 10.149, 18.88], [2.1, 8.367, 22.5], [10.229, 3.419, 16.766], [3.519, 0.847, 19.278], [5.966, 1.486, 18.44], [7.348, 8.369, 22.495], [10.192, 6.755, 18.832], [10.075, 8.371, 22.688], [0.814, 6.636, 20.808], [2.103, 4.872, 22.507], [8.606, 8.37, 24.077], [3.356, 1.362, 24.085], [4.9, 3.034, 19.09], [3.879, 8.669, 19.578], [7.35, 4.877, 22.491], [1.988, 1.529, 20.386], [4.507, 10.112, 24.51], [3.718, 7.569, 14.624], [9.753, 10.12, 24.503], [8.603, 1.37, 24.074], [7.347, 1.37, 22.488], [8.806, 3.846, 19.763], [1.357, 7.893, 18.464], [10.076, 1.373, 22.69], [4.82, 1.363, 22.688], [6.261, 8.277, 18.642], [3.328, 6.3, 20.189], [4.826, 4.866, 22.697], [3.356, 8.362, 24.086], [6.055, 3.276, 20.831], [8.632, 4.703, 16.168], [8.604, 4.869, 24.077], [9.507, 2.605, 18.464], [5.938, 10.116, 22.977], [0.808, 3.13, 20.924], [3.29, 3.246, 20.316], [2.063, 2.051, 15.715], [2.1, 1.374, 22.5], [4.824, 8.363, 22.694], [5.13, 1.552, 15.072], [7.313, 6.621, 24.456], [0.184, 10.135, 17.024], [0.694, 6.62, 22.985], [5.942, 6.616, 22.982], [3.359, 4.863, 24.09], [1.702, 3.704, 17.094], [3.921, 6.93, 17.145], [7.804, 3.247, 17.252], [9.776, 6.095, 17.097], [7.333, 6.245, 16.092], [9.082, 8.706, 18.783], [2.289, 0.421, 17.22], [6.129, 6.74, 20.796], [2.219, 7.32, 16.053], [3.645, 3.279, 17.528], [1.267, 10.098, 20.718], [3.863, 3.313, 14.854], [10.429, 2.14, 13.468], [7.955, 9.53, 14.214], [6.72, 6.31, 13.323], [5.592, 6.509, 15.127], [2.248, 5.105, 15.836], [0.752, 7.415, 15.035], [4.496, 10.083, 16.984], [6.871, 1.454, 16.377], [8.766, 0.798, 18.482], [1.093, 4.961, 18.671], [4.429, 9.95, 14.649], [1.076, 0.508, 14.058], [5.764, 4.95, 18.873], [8.068, 9.915, 16.454], [2.335, 9.652, 15.406]]}, "structure_after_r2SCAN": {"cell_angstrom": [10.5, 10.5, 30.0], "elements": "Si O O Si O O O O O O O O O O Si O O O O Si O Si O Si O O O Si O O Si O Si Si O O O O O Si O O Si Si Si Si Si O O O O O O Si Si O O O Si Si Si Si O O O O O O Si Si O O O O Hf O O Hf Hf O O Hf O O O O O Hf Hf O O Hf Hf O O Hf O O O O O Hf O O O Hf Hf Hf O O Hf O O O Hf O O O O O O O O Hf O Hf Hf Hf Hf O O O O O O O O Hf Hf Hf Hf O O O O O Eu O U O O Eu O Eu O U O O O Eu O O Eu Eu O O O", "tags": "10011111001101001000000010101101100110010001010000011001001111001111100122122122222111111222112121112121222112121222112211221121211122121222111111111111111111111111111", "positions_angstrom": [[5.617, 5.31, 10.067], [6.033, 1.217, 6.524], [3.886, 8.082, 8.84], [3.344, 4.895, 12.045], [8.509, 1.263, 14.275], [9.931, 9.586, 13.127], [8.186, 2.771, 12.082], [6.501, 4.009, 10.469], [4.447, 2.524, 8.251], [1.002, 2.716, 5.488], [2.74, 1.779, 10.297], [8.452, 5.382, 11.519], [8.086, 0.843, 8.21], [1.645, 7.619, 10.01], [3.244, 1.565, 8.78], [6.092, 9.52, 8.056], [1.882, 5.541, 11.781], [9.304, 9.105, 8.259], [6.905, 5.936, 6.253], [1.547, 9.244, 6.091], [5.449, 5.414, 8.503], [9.769, 4.477, 8.72], [0.288, 3.91, 7.62], [2.596, 6.413, 6.214], [6.278, 10.172, 12.912], [10.462, 9.365, 5.812], [7.411, 0.068, 10.455], [6.982, 0.121, 7.226], [4.107, 5.292, 13.394], [4.149, 5.164, 10.685], [2.14, 1.703, 6.102], [-0.011, 7.356, 11.721], [7.454, 6.652, 11.816], [4.805, 9.402, 9.027], [7.857, 9.764, 6.158], [8.964, 3.453, 9.668], [2.909, 0.771, 12.923], [8.753, 5.523, 8.03], [1.642, 5.239, 5.616], [3.503, 1.722, 11.74], [5.622, 3.816, 6.352], [9.032, 7.354, 6.195], [8.516, 5.862, 6.466], [9.044, 10.407, 17.409], [4.952, 2.414, 6.7], [8.983, 2.638, 13.505], [9.152, 8.893, 6.624], [4.192, 6.049, 6.195], [2.104, 0.169, 5.55], [2.278, 7.878, 5.509], [9.487, 4.816, 5.605], [5.076, 1.392, 11.397], [9.762, 9.819, 10.517], [5.515, 5.344, 6.867], [2.284, 7.912, 8.592], [5.161, 9.434, 10.598], [2.138, 6.531, 7.769], [2.01, 1.713, 7.738], [8.634, 10.216, 9.369], [9.688, 8.753, 11.764], [0.911, 6.398, 10.794], [8.041, 3.895, 10.949], [3.814, 0.082, 8.618], [1.738, 9.137, 7.695], [0.172, 5.392, 9.773], [8.396, 3.821, 14.488], [6.377, 6.647, 10.599], [3.294, 3.245, 12.336], [6.054, 0.055, 11.371], [0.465, 4.179, 6.03], [3.65, 2.209, 5.753], [8.151, 8.137, 11.902], [7.319, 10.592, 24.138], [2.071, 3.581, 24.155], [7.414, 8.753, 20.003], [2.072, 10.586, 24.143], [4.515, 7.078, 24.204], [2.172, 8.69, 20.06], [5.944, 3.581, 22.663], [9.759, 3.585, 24.201], [7.319, 3.588, 24.131], [0.699, 10.586, 22.671], [9.76, 7.088, 24.195], [1.082, 2.316, 18.383], [5.939, 8.517, 14.92], [6.258, 10.368, 20.401], [5.552, 4.685, 15.443], [4.834, 7.266, 18.71], [7.247, 5.303, 20.095], [2.071, 7.088, 24.153], [4.515, 3.576, 24.199], [0.701, 3.588, 22.68], [2.015, 5.281, 20.136], [8.538, 6.994, 19.767], [10.084, 5.336, 22.386], [5.232, 10.617, 18.544], [2.108, 8.834, 22.191], [10.235, 3.786, 16.638], [3.701, 1.379, 19.113], [6.001, 1.916, 18.008], [7.356, 8.836, 22.186], [10.17, 7.271, 18.616], [10.082, 8.837, 22.38], [0.801, 7.096, 20.495], [2.11, 5.338, 22.198], [8.614, 8.836, 23.768], [3.363, 1.829, 23.776], [4.945, 3.437, 18.774], [3.839, 9.174, 19.191], [7.357, 5.344, 22.182], [2.11, 2.027, 20.137], [4.514, 10.578, 24.202], [3.603, 7.616, 14.377], [9.76, 10.586, 24.194], [8.61, 1.836, 23.765], [7.354, 1.837, 22.18], [8.879, 4.316, 19.734], [1.297, 8.492, 18.22], [10.083, 1.839, 22.381], [4.828, 1.829, 22.38], [6.247, 8.7, 18.376], [3.319, 6.827, 19.937], [4.833, 5.332, 22.388], [3.363, 8.828, 23.777], [6.075, 3.707, 20.52], [8.706, 5.082, 16.023], [8.611, 5.336, 23.768], [9.527, 3.09, 18.399], [5.945, 10.582, 22.669], [0.862, 3.599, 20.62], [3.322, 3.775, 19.973], [2.046, 2.114, 15.731], [2.107, 1.841, 22.192], [4.831, 8.83, 22.386], [5.267, 1.712, 14.824], [7.321, 7.087, 24.147], [-0.107, 10.494, 16.523], [0.702, 7.087, 22.676], [5.95, 7.082, 22.674], [3.366, 5.329, 23.782], [1.738, 3.864, 16.936], [3.932, 7.102, 16.87], [7.852, 3.887, 17.318], [9.81, 6.554, 16.89], [7.319, 6.54, 15.866], [9.053, 9.186, 18.556], [2.114, 0.341, 17.286], [6.112, 7.187, 20.52], [2.098, 7.386, 15.732], [3.729, 3.664, 17.213], [1.373, 10.579, 20.358], [3.857, 3.36, 14.735], [10.567, 2.558, 13.334], [7.908, 9.554, 14.249], [6.733, 6.449, 13.221], [5.508, 6.569, 14.941], [2.147, 5.261, 15.57], [0.623, 7.448, 14.673], [4.301, 10.411, 16.795], [7.076, 2.097, 15.992], [8.796, 1.297, 18.232], [1.206, 5.383, 18.338], [4.341, 10.119, 14.565], [0.781, 0.692, 14.197], [5.738, 5.41, 18.603], [7.751, 10.332, 16.412], [2.191, 9.58, 15.38]]}, "run_times": ["melt and quench of 2 cells with the learned potential PET-MAD, 64 runs (167 atoms): 3,577 to 6,317 s each on 4 vCPUs (AMD EPYC, Intel Xeon).", "r²SCAN relaxation in VASP, 128 runs (167 atoms): 1,064 to 16,756 s each on 16 vCPUs (AMD EPYC, Intel Xeon).", "HSE06 single point in VASP, 4 runs (167 atoms): 1,799 to 2,546 s each on 16 vCPUs (AMD EPYC)."]}